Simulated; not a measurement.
{"formula": "Sr4Pt2Ag", "space_group": "Cm", "property": "relaxed structure and formation energy", "method": {"name": "r²SCAN", "program": "our DFT code", "known_error": "On alloys and other crystals with few anions or none in our tests, it missed measured formation enthalpies by 0.05 eV per atom and volumes by 1.5% on average. Its competing phases and elements may have used any of our builds. Put on one zero, their energies agreed within 0.13 meV per atom in nine of ten, but about one magnetic run in fifty ended in another state."}, "notes": ["A learned potential took the relaxation's first steps, and DFT finished it. No distortion of lower symmetry was looked for, except any that an order of spins or orbitals brings, so the crystal may be unstable against one.", "The values with spin–orbit coupling rest on a further run, with no atom moved. All the others leave it out. In our tests on six compounds, our DFT code and VASP differed by 0.01 eV per atom on average in the coupling's effect on the formation energy.", "The hull is built from a list of measured and predicted phases of these elements, in the same method. Most of those were relaxed by a learned potential and then loosely by DFT, which in a few left the potential's cell as it was.", "In our tests the cohesive energies of 22 transition metals missed by 0.4 eV per atom on average, and a compound carries its elements' errors in proportion.", "The states at the Fermi level are averaged over about 0.1 eV.", "A label such as Sr1 counts that element's sites, in the structure's order.", "The formation energy is relative to fcc Sr (ferromagnetic in r²SCAN, unlike the real metal; the moments lower that metal by about 8 meV per Sr atom), fcc Pt and fcc Ag.", "Our list of phases has no other structure of this formula, so none was compared."], "structure": {"cell": {"a": 12.215, "b": 9.335, "c": 8.268, "beta": 109.15}, "sites": [["Sr", "2a", 0, 0, 0], ["Sr", "2a", 0.0078, 0, 0.5261], ["Sr", "2a", 0.4847, 0, 0.9978], ["Sr", "2a", 0.4943, 0, 0.5154], ["Sr", "4b", 0.2173, 0.238, 0.8684], ["Sr", "4b", 0.2368, 0.2333, 0.3761], ["Pt", "2a", 0.2749, 0, 0.1447], ["Pt", "2a", 0.282, 0, 0.6513], ["Pt", "4b", 0.4371, 0.2518, 0.7276], ["Ag", "2a", 0.781, 0, 0.153], ["Ag", "2a", 0.7856, 0, 0.6496]], "relaxed_in": "r²SCAN", "before_relaxation": {"source": "a calculated one from the Alexandria database", "space_group": "Cm", "cell": {"a": 12.266, "b": 9.404, "c": 8.322, "beta": 109.5}, "sites": [["Sr", "2a", 0, 0, 0], ["Sr", "2a", 0.0057, 0, 0.5268], ["Sr", "2a", 0.485, 0, 0.998], ["Sr", "2a", 0.4922, 0, 0.5156], ["Sr", "4b", 0.2167, 0.2374, 0.8691], ["Sr", "4b", 0.2332, 0.2328, 0.3765], ["Pt", "2a", 0.2762, 0, 0.1474], ["Pt", "2a", 0.2795, 0, 0.6511], ["Pt", "4b", 0.437, 0.2514, 0.7288], ["Ag", "2a", 0.7811, 0, 0.1546], ["Ag", "2a", 0.7819, 0, 0.6485]]}}, "values": {"formation_energy_eV_per_atom": -0.63, "energy_above_hull_meV_per_atom": 30, "cohesive_energy_eV_per_atom": 3.69, "band_gap_eV": 0.0, "states_at_fermi_level_per_eV_per_atom": 0.34, "unenhanced_sommerfeld_coefficient_mJ_per_K2_per_mol_of_atoms": 0.8, "density_g_per_cm3": 6.33, "volume_Å3_per_atom": 31.81, "magnetic_order": "none", "formation_energy_with_spin_orbit_eV_per_atom": -0.592, "band_gap_with_spin_orbit_eV": 0.0, "states_at_fermi_level_with_spin_orbit_per_eV_per_atom": 0.35, "dimensions_of_bonding": 3, "is_polar": true, "nearest_neighbours_Å": {"Pt–Ag": 2.9, "Pt–Pt": 2.95, "Sr–Pt": 3.03, "Sr–Ag": 3.2}, "neighbours": {"Sr1": "3 Pt (2 at 3.15 and 1 at 3.17 Å), 2 Ag at 3.21 and 3.31 Å and 3 Sr (2 at 3.88 and 1 at 3.95 Å)", "Sr2": "3 Pt (2 at 3.14 and 1 at 3.16 Å), 2 Ag at 3.20 and 3.40 Å and 7 Sr at 3.84 to 4.05 Å", "Sr3": "4 Pt (1 at 3.11, 2 at 3.16 and 1 at 3.18 Å) and 1 Ag at 3.42 Å", "Sr4": "4 Pt (3 at 3.15 and 1 at 3.34 Å), 1 Ag at 3.36 Å and 5 Sr (2 at 3.69, 1 at 4.03 and 2 at 4.09 Å)", "Sr5": "4 Pt at 3.10 to 3.26 Å, 2 Ag at 3.31 Å and 8 Sr at 3.80 to 4.15 Å", "Sr6": "3 Pt (1 at 3.03, 1 at 3.07 and 1 at 3.13 Å), 2 Ag at 3.25 and 3.28 Å and 6 Sr at 3.69 to 4.15 Å", "Pt1": "7 Sr at 3.03 to 3.34 Å", "Pt2": "2 Pt at 2.95 Å and 7 Sr at 3.07 to 3.16 Å", "Pt3": "1 Ag at 2.90 Å, 1 Pt at 2.95 Å and 7 Sr at 3.13 to 3.26 Å", "Ag1": "7 Sr at 3.25 to 3.42 Å", "Ag2": "2 Pt at 2.90 Å (106° apart) and 7 Sr at 3.20 to 3.36 Å"}, "lowest_mixture_of_other_formulas": [{"formula": "Sr3Pt2", "space_group": "R-3", "share_of_atoms": 0.714, "formation_energy_eV_per_atom": -0.808, "structure_is_from": "the Materials Project"}, {"formula": "SrAg", "space_group": "Pnma", "share_of_atoms": 0.286, "formation_energy_eV_per_atom": -0.289, "structure_is_from": "the Materials Project"}], "energy_above_that_mixture_meV_per_atom": 30}, "notes_on_the_results": {"notes": ["No lower state came from starting with parallel spins."]}, "run_times": {"relaxation_and_ground_state": ["The learned potential PET-MAD, first guess at the structure, which DFT may not use (14 atoms): 10 s on 4 vCPUs (AMD EPYC).", "Our DFT code, r²SCAN single point, 2 runs (14 atoms): 30 s (84 k-points, light settings) and 48 s (24 k-points, spin-polarised) on 4 vCPUs (AMD EPYC).", "Our DFT code, r²SCAN single point, 3 runs (14 atoms): from 22 s (84 k-points, spin-polarised, light settings) to 32 s (243 k-points) on 16 vCPUs (AMD EPYC), summing to 84 s.", "Our DFT code, r²SCAN relaxation (14 atoms, 105 k-points, 4 steps): 30 s on 16 vCPUs (AMD EPYC).", "Our DFT code, r²SCAN single point with band energies (14 atoms, 100 k-points, bands at 166 k-points): 51 s on 16 vCPUs (AMD EPYC).", "Our DFT code, r²SCAN single point with density of states (14 atoms, 45 k-points, 360-point k-mesh for the density of states): 19 s on 16 vCPUs (AMD EPYC).", "Our DFT code, r²SCAN+SOC single point with density of states (14 atoms, 45 k-points, 360-point k-mesh for the density of states): 1.9 min on 16 vCPUs (AMD EPYC).", "Together these used 86 vCPU-minutes."]}}